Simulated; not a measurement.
{"formula": "C7H16N2O9", "space_group": "P2_12_12", "property": "spin–orbit splittings at the band edges", "method": {"name": "r²SCAN with spin–orbit coupling", "program": "dft", "known_error": "In our tests on 11 semiconductors with no atom heavier than tellurium, r²SCAN's split-off energies were typically 5% under the measured ones (in Carrier and Wei, arXiv:cond-mat/0403409), while its gaps are usually too narrow, and its spin splittings have had only one test against measurement (Sakano et al., arXiv:1205.3005)."}, "notes": ["The bands, and so the gap, were made self-consistent with spin–orbit coupling, with no atom moved.", "Coordinates of k are in the reciprocal axes of the conventional cell.", "The remaining notes are on the crystal's structure and ground state.", "In a crystal of molecules, the gap in r²SCAN+rVV10 was typically 35 to 45% narrower than by G₀W₀ in our tests."], "caution": "The crystal's structure or ground state is in some doubt; see the notes after the results.", "values": {"r²SCAN_gap_without_the_coupling_eV": 3.81, "r²SCAN_gap_with_the_coupling_eV": 3.81, "valence_top_at": "zone-boundary point k = (0, 0, 0.5)", "conduction_bottom_at": "near k = (0.33, 0, 0)", "valence_spin_splitting_meV": 0, "valence_spin_splitting_coefficient_α_eV_Å": "under 0.05", "conduction_spin_splitting_meV": 0}, "structure": {"cell": {"a": 6.253, "b": 16.39, "c": 5.609}, "sites": [["C", "2a", 0, 0, 0.1056], ["C", "4c", 0.1398, 0.9476, 0.9462], ["C", "4c", 0.1712, 0.6885, 0.2834], ["C", "4c", 0.1923, 0.7259, 0.5353], ["H", "4c", 0.0599, 0.5428, 0.4712], ["H", "4c", 0.0459, 0.9035, 0.8458], ["H", "4c", 0.0991, 0.0388, 0.2199], ["H", "4c", 0.0689, 0.3891, 0.0255], ["H", "4c", 0.1385, 0.437, 0.7753], ["H", "4c", 0.1955, 0.7005, 0.8703], ["H", "4c", 0.225, 0.9861, 0.8194], ["H", "4c", 0.2462, 0.847, 0.1494], ["O", "2b", 0, 0.5, 0.5748], ["O", "4c", 0.1343, 0.6139, 0.2612], ["O", "4c", 0.1895, 0.6716, 0.7063], ["O", "4c", 0.1916, 0.7385, 0.1148], ["O", "4c", 0.2085, 0.7994, 0.5627], ["N", "4c", 0.1968, 0.402, 0.9152]], "relaxed_in": "r²SCAN+rVV10", "starting_structure": "a measured one from the Crystallography Open Database"}, "ground_state": {"method": "r²SCAN+rVV10", "program": "dft", "energy_above_hull_meV_per_atom": 110, "magnetic_order": "none"}, "notes_on_the_results": {"notes": ["Without the coupling, neither edge is a threefold level that lies clear of the other bands, so no split-off energy is given.", "Spins at the valence edge: the band's two branches lie within 1 meV of each other. Near the zone-boundary point k = (0, 0, 0.5) they have no splitting that is linear in k, or one with a coefficient under 0.05 eV Å.", "Spins at the conduction edge: the band's two branches lie within 1 meV of each other. The edge lies 0.167 Å⁻¹ from the zone-boundary point k = (0.5, 0, 0), where time reversal makes them meet, and 38 meV lower than the band there. That is more than the splitting, so the edge has been moved by something else, and no linear coefficient describes it.", "The remaining notes are on the crystal's structure and ground state.", "Its volume ends 7% smaller and its cell's a ends 8% shorter than in the measured structure from which it began. The calculation leaves out thermal and zero-point expansion."]}, "run_times": {"this_property": ["r²SCAN single point (68 atoms, 18 k-points): 35 s on 4 vCPUs (Intel Xeon).", "r²SCAN single point (68 atoms, 72 k-points): 20 s on 16 vCPUs (AMD EPYC).", "r²SCAN single point with band energies, 3 runs (68 atoms, 18 k-points): from 11 s (bands at 7 k-points) to 29 s (bands at 49 k-points) on 16 vCPUs (AMD EPYC), summing to 59 s.", "r²SCAN+SOC single point with band energies (68 atoms, 18 k-points, with a search for the band edges over many further k-points): 1.9 min on 16 vCPUs (AMD EPYC).", "Together these used 55 vCPU-minutes."]}}